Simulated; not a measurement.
{"formula": "Sr3P6O6N8", "space_group": "P-3", "property": "point defect", "of": {"defect": "interstitial H"}, "method": {"name": "DD-RSH-CAM supercell at one k-point, with the atoms held where r²SCAN left them after a search in PBEsol, and corrected for its size", "program": "VASP 6.6.1, with our DFT code for the band gap and the permittivities, and pydefect 0.10.1 for the correction", "known_error": "Hydrogen's levels were 0.13 eV from measured ones on average in eight semiconductors, though in wide gaps it came out deep where a shallow state is also seen."}, "notes": ["Charges from +1 to −1 were calculated, in a supercell of 69 atoms whose images lie 9.5 Å apart. There, at one mean-value k-point, away from Γ, VASP relaxed eleven defect structures with PBEsol, and then, with r²SCAN, the best at each charge that the defect held. A relaxation stops, often at its first step in the second functional, once it is predicted to gain under 4 meV more in the first or 8 meV in the second, and that gain is counted. One that runs out of steps may have up to 50 meV left. The size correction (after Kumagai and Oba) uses a static permittivity of 9.9 to 12.9 by axis.", "VASP then ran DD-RSH-CAM on four of the defect's structures and on the perfect cell, with the atoms held. Those are the states that were stable in r²SCAN or might become so, and the hybrid hasn't tested any other charge. The valence-band top is the perfect cell's highest level, moved by r²SCAN's step from its k-point to the true top, and the gap of 7.4 eV is DD-RSH-CAM's by our DFT code. DD-RSH-CAM's share of exact exchange falls from 100% at short range to 29% at long range, which is the inverse of the crystal's electronic permittivity, and is half way between at 0.3 Å.", "Only its likeliest places were calculated, so a lower one may have been missed. Only the nearest neighbours are listed, so longer bonds may be left out.", "In our tests on nine oxides of Zn, Cd or main-group metals, DD-RSH-CAM's gap was always wider than the measured one, by 0.7 eV on average. So this gap may be too wide, and levels may lie nearer one edge or both than is given.", "The remaining notes are on the crystal's structure and ground state.", "The gap in r²SCAN is typically 20 to 30% too narrow, by our tests."], "structure": {"cell": {"a": 7.312, "c": 6.031}, "sites": [["Sr", "1a", 0, 0, 0], ["Sr", "2d", "1/3", "2/3", 0.1158], ["P", "6g", 0.176, 0.3982, 0.6104], ["O", "6g", 0.0739, 0.3641, 0.8387], ["N", "2d", "1/3", "2/3", 0.58], ["N", "6g", 0.0275, 0.3302, 0.3942]], "relaxed_in": "r²SCAN", "starting_structure": "a measured one from the Crystallography Open Database"}, "values": {"host_band_gap_eV": 7.37, "stable_charges": [1, -1], "transition_levels": [{"charges": "+1/-1", "above_valence_band_eV": 3.83, "below_conduction_band_eV": 3.54}]}, "ground_state": {"method": "r²SCAN", "program": "our DFT code", "energy_above_hull_meV_per_atom": 0, "magnetic_order": "none"}, "notes_on_the_results": {"notes": ["As the Fermi level rises through the gap, the defect's charge goes from +1 to −1. (+1/−1) lies 3.83 eV above the valence-band top and 3.54 eV below the conduction-band bottom. It takes more than one electron at once (negative U), and there the charge 0 lies 1.53 eV higher.", "Counting from the valence-band top, the study from r²SCAN's energies, in HSE06's gap of 6.0 eV, has (+1/−1) at 2.81 eV. That puts (+1/−1) 3.20 eV below HSE06's conduction-band bottom.", "At a charge of +1, it has 1 N at 1.03 Å. At a charge of −1, it has 1 P at 1.42 Å, and one P atom has moved 0.9 Å towards it."]}, "run_times": {"this_property": ["Our DFT code, r²SCAN DFPT permittivity and Born charges with their ground state (23 atoms, 4×4×4 k-mesh, further k-points of its own for the field's response): 27 s on 16 vCPUs (AMD EPYC).", "Our DFT code, RPA@r²SCAN dielectric matrix at one q-point with its ground state (23 atoms, 3 k-points, 1,165 empty bands, 150 eV screening cutoff): 29 s on 16 vCPUs (AMD EPYC).", "Our DFT code, DD-RSH-CAM single point (23 atoms, 3×3×3 k-mesh): 40 s on 16 vCPUs (AMD EPYC).", "Our DFT code, DD-RSH-CAM's screened stand-in single point with band energies (23 atoms, 3×3×3 k-mesh, bands at 2 k-points): 73 s on 16 vCPUs (AMD EPYC).", "Our DFT code, r²SCAN single point (23 atoms, 4×4×4 k-mesh): 12 s on 4 vCPUs (AMD EPYC).", "Our DFT code, HSE06 single point with band energies (23 atoms, 3×3×3 k-mesh, bands at 2 k-points): 49 s on 16 vCPUs (AMD EPYC).", "Our DFT code, r²SCAN single point with band energies (23 atoms, 80 k-points, bands at 4 k-points): 10 s on 4 vCPUs (AMD EPYC).", "Our DFT code, r²SCAN DFPT Γ-point phonons, permittivity and Born charges with their ground state (23 atoms, 4×4×4 k-mesh, further k-points of its own for the field's response): 53 s on 16 vCPUs (AMD EPYC).", "pydefect, finite-size charge corrections, 19 runs: 2 to 4 s each on 4 vCPUs (AMD EPYC), summing to 50 s.", "Its runs, timed or not, include those on the perfect crystal, and the semilocal search for the defect's structures."]}}